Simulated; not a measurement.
{"formula": "Y3AlO6", "space_group": "Cmc2_1", "property": "effective masses", "method": {"name": "r²SCAN without spin–orbit coupling or phonons, as the bare bands' conductivity masses, averaged over each edge's carriers at 300 K", "program": "The DFT code and BoltzTraP2 26.3.1", "known_error": "In our tests against HSE06 with spin–orbit coupling, r²SCAN's mean masses were 8% off for the electrons of 12 semiconductors and 13% off for the holes of nine, which were mostly too light."}, "notes": ["A carrier's mass is the harmonic mean over directions.", "The distance to the next band is the least at one k-point, among the states within 0.1 eV of the edge.", "Coordinates of k are in the reciprocal axes of the conventional cell.", "The remaining notes are on the crystal's structure and ground state.", "The gap in r²SCAN is typically 20 to 30% too narrow, by our tests."], "caution": "The crystal's structure or ground state is in some doubt; see the notes after the results.", "structure": {"cell": {"a": 8.818, "b": 11.051, "c": 5.354}, "sites": [["Y", "4a", 0, 0.1032, 0], ["Y", "8b", 0.1927, 0.394, 0.0447], ["Al", "4a", 0, 0.3056, 0.5815], ["O", "4a", 0, 0.2864, 0.254], ["O", "4a", 0, 0.4548, 0.7069], ["O", "8b", 0.1531, 0.238, 0.7454], ["O", "8b", 0.1605, 0.0158, 0.2738]], "relaxed_in": "r²SCAN", "starting_structure": "a calculated one from the Materials Project"}, "values": {"electron_mass_mₑ": 0.97, "electron_masses_by_direction_mₑ": {"along a": 0.62, "along b": 1.1, "along c": 1.8}, "electron_density_of_states_mass_mₑ": 0.88, "effective_density_of_conduction_states_at_300_K_per_cm3": 2.1e+19, "conduction_bottom_at": "Γ", "distance_to_the_next_conduction_band_eV": 0.32, "hole_mass_mₑ": 2.0, "hole_masses_by_direction_mₑ": {"along c": 0.77, "along b": 8.4, "along a": 13}, "hole_density_of_states_mass_mₑ": 3.8, "effective_density_of_valence_states_at_300_K_per_cm3": 1.9e+20, "valence_top_at": "zone-boundary point k = (0, 1, 0)", "distance_to_the_next_valence_band_eV": 0.14}, "ground_state": {"method": "r²SCAN", "program": "dft", "energy_above_hull_meV_per_atom": 15, "magnetic_order": "none"}, "notes_on_the_results": {"notes": ["The remaining notes are on the crystal's structure and ground state.", "Learned potentials relaxed some other structures of this formula and put them higher, and DFT didn't calculate them, so one may still be lower."]}, "run_times": {"this_property": ["r²SCAN single point with band energies, 5 runs (20 atoms, 48 k-points): from 11 s (bands at 45 k-points) to 58 s (bands at 268 k-points) on 16 vCPUs, summing to 3.4 min.", "BoltzTraP2, band interpolation and Boltzmann transport (20 atoms, 6 bands, 522 irreducible k-points): 5 s on 4 vCPUs (AMD EPYC).", "Together these used 54 vCPU-minutes."]}}